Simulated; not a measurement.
{"formula": "LaSbS2Br2", "space_group": "P2_1/c", "property": "relaxed structure and ground state", "method": {"name": "AM05", "program": "VASP 6.6.1", "in_general": "The crystal is relaxed with density functional theory in VASP, a plane-wave PAW code, using AM05, a GGA functional, with spin. DFT starts from a learned potential's guess (PET-MAD or PET-OMat) where that lies near the starting structure, and from the starting structure too where the guess goes far. A few collinear magnetic orders are tried wherever a moment survives, and the relaxation keeps the starting symmetry unless such an order lowers it. All this is at 0 K, for perfectly ordered crystals, without zero-point energy, spin–orbit coupling, a Hubbard U or long-range dispersion forces. VASP gives the energies, forces and stresses, and our own optimiser moves the atoms and the cell, with the stress corrected for the finite cutoff."}, "structure": {"cell": {"a": 8.711, "b": 9.245, "c": 17.652, "beta": 103.76}, "sites": [["La", "4e", 0.1135, 0.1242, 0.236], ["La", "4e", 0.3779, 0.6164, 0.2566], ["Sb", "4e", 0.2228, 0.6605, 0.9371], ["Sb", "4e", 0.2304, 0.0429, 0.9528], ["S", "4e", 0.0221, 0.649, 0.444], ["S", "4e", 0.1576, 0.6772, 0.7969], ["S", "4e", 0.1625, 0.0743, 0.812], ["S", "4e", 0.4273, 0.6477, 0.4426], ["Br", "4e", 0.0562, 0.6091, 0.1313], ["Br", "4e", 0.3392, 0.5693, 0.6594], ["Br", "4e", 0.3448, 0.1859, 0.6709], ["Br", "4e", 0.4186, 0.1128, 0.3642]], "relaxed_in": "AM05", "starting_structure": "a measured one from the Crystallography Open Database", "before_relaxation": {"space_group": "P2_1/c", "cell": {"a": 8.785, "b": 9.236, "c": 17.372, "beta": 104.09}, "sites": [["La", "4e", 0.1139, 0.1351, 0.2366], ["La", "4e", 0.3776, 0.6301, 0.2555], ["Sb", "4e", 0.2269, 0.6602, 0.946], ["Sb", "4e", 0.2304, 0.0446, 0.9536], ["S", "4e", 0.027, 0.6493, 0.4481], ["S", "4e", 0.1606, 0.666, 0.804], ["S", "4e", 0.1632, 0.0655, 0.8117], ["S", "4e", 0.4266, 0.6484, 0.448], ["Br", "4e", 0.0549, 0.6247, 0.1274], ["Br", "4e", 0.3385, 0.5607, 0.6593], ["Br", "4e", 0.3421, 0.1756, 0.6652], ["Br", "4e", 0.4224, 0.1276, 0.3679]]}}, "values": {"volume_Å3_per_atom": 28.77, "density_g_per_cm3": 4.66, "band_gap_eV": 2.14, "least_direct_gap_eV": 2.18, "magnetic_order": "none"}, "measured": ["Measured at an unlisted temperature: a = 8.785 Å, b = 9.236 Å, c = 17.372 Å and β = 104.09° (Gout et al., Journal of Solid State Chemistry 158, 218, 2001; COD 1526152). The relaxed volume is 1.0% larger. In the measured cell, the relaxed fractional coordinates put every atom within 0.16 Å of its measured place."], "notes_on_the_results": {"notes": ["Relaxed LaSbS₂Br₂: space group P2_1/c, 48 atoms in the primitive cell, 28.77 Å³ per atom, 4.66 g/cm³", "Neighbours: La1 has 5 S at 2.94 to 3.12 Å and 4 Br (2 at 3.06, 1 at 3.09 and 1 at 3.19 Å). La2 has 3 S (2 at 2.91 and 1 at 3.22 Å) and 6 Br at 3.06 to 3.35 Å. Sb1 has 3 S (1 at 2.41, 1 at 2.50 and 1 at 2.51 Å) and 2 Br at 3.46 and 3.49 Å [SbS₃ trigonal pyramid; 2 more Br at 4.06 to 4.13 Å]. Sb2 has 5 S (3 at 2.43 to 2.52 and 2 at 3.26 to 3.32 Å) [SbS₃ trigonal pyramid]. S1 has 3 Sb (1 at 2.51, 1 at 2.52 and 1 at 3.32 Å, the nearest two 90° apart) and 1 La at 3.12 Å. S2 and S3 have 1 Sb at 2.41 to 2.43 Å and 3 La at 2.91 to 3.08 Å. S4 has 3 Sb (2 at 2.50 and 1 at 3.26 Å, the nearest two 90° apart) and 1 La at 3.22 Å. Br1 and Br4 have 2 La at 3.06 to 3.13 Å (88 to 92° apart) and 1 Sb at 3.46 to 3.49 Å. Br2 has 3 La (1 at 3.08, 1 at 3.19 and 1 at 3.35 Å). Br3 has 3 La (1 at 3.06, 1 at 3.09 and 1 at 3.16 Å). The shortest Sb–Sb distance is 3.55 Å.", "The strongest bonds, judged by their lengths, form layers, and the shortest contact between those is Sb–S at 3.26 Å.", "Elemental S couldn't be calculated in AM05, so there is no formation energy.", "Magnetism: no moments survive from a start with parallel spins.", "Band gap (AM05): 2.14 eV, indirect, from a point near k = (0.5, 0.25, 0) to a point near k = (0.24, 0, −0.53). At their nearest, the two edges' k-points lie 0.28 Å⁻¹ apart. The least direct gap is 2.18 eV, at a point near k = (0.33, 0, −0.61). Here k is in the reciprocal axes of the conventional cell."]}, "run_times": {"this_calculation": ["The learned potential PET-MAD, first guess at the structure, which DFT may not use (48 atoms): 16 s on 4 vCPUs (AMD EPYC).", "VASP, AM05 single point (48 atoms, 4 k-points, spin-polarised, light settings): 9.8 min on 32 vCPUs (AMD EPYC).", "The learned potential PET-OMat, finite-difference Hessian to precondition DFT's relaxation, 2 runs (48 atoms): 13 to 14 s each on 4 vCPUs (Intel Xeon).", "VASP, AM05 relaxation, 2 runs (48 atoms): 85 min (4 k-points, 6 steps) and 3.2 h (24 k-points, 3 steps) on 32 vCPUs (AMD EPYC).", "VASP, AM05 single point with band energies (48 atoms, 12 k-points, bands at 91 k-points): 3.8 h on 32 vCPUs (Intel Xeon).", "Together these used 274 vCPU-hours."]}}